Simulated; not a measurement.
{"formula": "Rb2AgScI6", "space_group": "Fm-3m", "property": "orbital make-up of the electronic states", "method": {"name": "r²SCAN+rVV10, with Löwdin's projections of the states", "program": "our DFT code", "known_error": "In our tests on 61 crystals, our DFT code and VASP agreed within 0.05 eV on a centre and 1 point on a share nine times in ten, but another choice of orbitals often changes a share by 10 to 60% of itself, and typically moves a centre by 0.1 eV, or by 0.3 for an early metal's d and 0.7 for a metal's p."}, "notes": ["Our DFT code projects the states on free atoms' orbitals, made orthogonal by Löwdin's method, and our own script averages over energy, so counts and shares are approximate.", "A shell's centre is the mean energy of the middle 80% of its filled states, over all its element's atoms, and its marks are the means around their 10% and 90% points. Its count includes its share of the bonds, so a formally empty shell has one too.", "Energies are from the valence-band top, and states are counted down to −12 eV, or −17 for Rb 4p, Sc 3d and I 5p. A shell may have gaps between its marks, so its centre is a mean and needn't be a level. Weight in a distant band can pull a mark far out, and the centre too.", "The shares of the highest filled and the lowest empty state are means over any states that are degenerate with them. Those within 0.3 eV can differ, since a flatter band nearby can outweigh that state.", "The rest of the states lies in shells that aren't named, such as most elements' outer s, or in no orbital, as between the atoms. At the lowest empty state it is so large that the named shells are a poor description. Most metals' empty p shells aren't projected on, so their neighbours' counts and shares take in part of that weight.", "The d shell of Sc is wide enough to take in part of the neighbours' states, so its weight in the filled states can be too high.", "These states are calculated without spin–orbit coupling, which would split I 5p and Rb 4p.", "The remaining notes are on the crystal's structure and ground state.", "r²SCAN+rVV10 puts Cu's and Ag's filled d levels too high, so such a compound's gap is typically 1 to 2 eV too narrow, and can close.", "With spin–orbit coupling a gap in r²SCAN+rVV10 is usually too narrow, so it needn't be nearer the real one than the gap without."], "structure": {"cell": {"a": 11.677}, "sites": [["Rb", "8c", 0.25, 0.25, 0.25], ["Ag", "4a", 0, 0, 0], ["Sc", "4b", 0.5, 0.5, 0.5], ["I", "24e", 0.2542, 0, 0]], "relaxed_in": "r²SCAN+rVV10", "starting_structure": "a calculated one from the Open Quantum Materials Database"}, "values": {"filled_shells": {"Rb 4p": {"electrons_per_atom": 6.0, "centre_eV": -10.46, "lower_mark_eV": -10.5, "upper_mark_eV": -10.4}, "Ag 4d": {"electrons_per_atom": 9.9, "centre_eV": -2.82, "lower_mark_eV": -3.6, "upper_mark_eV": -1.0}, "Sc 3d": {"electrons_per_atom": 1.7, "centre_eV": null, "lower_mark_eV": null, "upper_mark_eV": -0.7}, "I 5p": {"electrons_per_atom": 5.5, "centre_eV": -1.53, "lower_mark_eV": -3.3, "upper_mark_eV": -0.3}}, "shares_within_0.3_eV_of_the_valence_band_top_percent": {"I 5p": 89, "Ag 4d": 8, "Sc 3d": 1, "the rest": 1}, "shares_within_0.3_eV_of_the_conduction_band_bottom_percent": {"Sc 3d": 85, "I 5p": 9, "the rest": 7}, "shares_of_the_highest_filled_state_percent": {"I 5p": 83, "Ag 4d": 15, "the rest": 2}, "shares_of_the_lowest_empty_state_percent": {"Sc 3d": 58, "the rest": 41}}, "ground_state": {"method": "r²SCAN+rVV10", "program": "our DFT code", "energy_above_hull_meV_per_atom": 41, "magnetic_order": "none"}, "notes_on_the_results": {"notes": ["Part of Sc 3d lies far down, among the s bands, which pull its lower mark down to −7.2 eV, and can pull its centre too, which comes out at −2.00 eV, so neither is given as a value.", "The highest energy at which Rb 4p holds most of the states is −10.39 eV, and the next band begins 5.95 eV above that."]}, "run_times": {"this_property": ["Our DFT code, r²SCAN+rVV10 single point with density of states (10 atoms, 4×4×4 k-mesh, 9×9×9 k-mesh for the density of states): 18 s on 16 vCPUs (Intel Xeon)."]}}